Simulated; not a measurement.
{"formula": "NiFe2(PO4)3", "space_group": "R-3c", "property": "band gap", "method": {"name": "HSE06, without phonons or spin–orbit coupling", "program": "dft", "known_error": "In our tests HSE06 and r²SCAN disagreed on which magnets are half-metals, as on Co₂MnSi and Co₂FeSi, and we have no test of one spin's gap against measurement."}, "notes": ["HSE06 exaggerates a metal's splitting of the spins, and can make a half-metal of one that really has no such gap, or no moments.", "The calculation keeps the crystal's symmetry, so it could miss a gap that needs orbitals or charges to order, or atoms to pair.", "The remaining notes are on the crystal's structure and ground state.", "r²SCAN+U can choose the wrong magnetic order, or give one to a crystal that really has none."], "caution": "Some of these results are doubtful; see the notes after them.", "values": {"band_gap_eV": 0.0, "gap_of_one_spin_eV": 3.5, "sizes_of_the_largest_moments_within_atomic_spheres_μB": {"Fe": 3.94, "Ni": 1.75}}, "structure": {"cell": {"a": 8.539, "c": 20.383}, "sites": [["Ni", "6b", 0, 0, 0], ["Fe", "12c", 0, 0, 0.144], ["P", "18e", 0.2966, 0, 0.25], ["O", "36f", 0.0092, 0.2014, 0.3116], ["O", "36f", 0.0148, 0.1802, 0.926]], "relaxed_in": "r²SCAN+U (U = 2.4 eV on Ni and 2.5 eV on Fe)", "starting_structure": "a calculated one from the Materials Project"}, "ground_state": {"method": "r²SCAN+U", "program": "dft", "energy_above_hull_meV_per_atom": 67, "band_gap_eV": 0.0, "magnetic_order": "ferromagnetic"}, "notes_on_the_results": {"notes": ["It is a half-metal in HSE06: the minority spin has a gap of 3.50 eV, with the Fermi level about 0.2 eV above the gap's lower edge.", "In r²SCAN+U it isn't a half-metal.", "HSE06's run for the gap ends with other moments than the ground state's: the net moment per formula unit goes from 11.40 to 11.00 μB.", "The remaining notes are on the crystal's structure and ground state.", "The ground state's Fermi level lies about 0.2 eV below a gap of about 2.4 eV, with 2 holes between them for every 36 atoms.", "The crystal comes out as a metal with its U, which suits insulators: a U favours moments, and an order of charges or orbitals that would open a gap can be missed."]}, "run_times": {"this_property": ["HSE06 single point with band energies, 2 runs (36 atoms, 50 k-points, bands at 5 k-points, spin-polarised): 2.1 to 2.5 min each on 32 vCPUs (AMD EPYC).", "PBEsol+U single point, 2 runs (36 atoms, 9 k-points, spin-polarised): 13 to 14 s each on 4 vCPUs (AMD EPYC).", "PBEsol+U search for the lowest filling of the orbitals (36 atoms, 9 k-points, spin-polarised, light settings): 37 s on 4 vCPUs (AMD EPYC).", "Together these used 2.5 vCPU-hours."]}}